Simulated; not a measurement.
{"series": "F, at the dangling bond that H168 leaves in a stack of Al₂O₃ on Al₀.₂₅Ga₀.₇₅N(0001), and in stacks of the same bonding, by the channel's share of Al", "what_changes": "the channel's share of Al", "about": "These values are gathered from the members' own records, and the series may have further members that aren't given here. A pair of members is compared in the methods that have both. The methods disagree on it if two put it in opposite orders, each by more than any stated margin, and it's otherwise too close to tell if one is within that margin. Signs are counted likewise. A percentage is null where the mean size is within the margin. Agreement between methods doesn't show that they're right.", "quantities": [{"quantity": "the binding energy against the free atoms or radicals, in eV, with the Fermi level at mid-gap in the material that each member names", "methods_and_checks": [{"for": ["0%: a dangling bond on N, backed by three Ga, with GaN"], "about": "Plane-wave PAW DFT, with waves that fade out about a cutoff of 510 eV and end at 561, the one k-point (¼, ¼, ¼) and 0.01 eV of Gaussian smearing. The meta-GGA r²SCAN and the screened hybrid HSE06 each relaxed all the atoms, at a fixed lattice. The learned potential PET-MAD proposed the forms. Each defect is in its lowest held charge, and a group such as OH is whole unless a note says otherwise. A layer's band edges are calculated apart, in the same functional on a k-mesh, and lined up by the potential at its inner atoms. They are the bulk material's, and lack a thin layer's confinement, though a monolayer's are those of the lone sheet. A crystal's have r²SCAN's shift from spin–orbit coupling, which nothing else has, and a glass's lie in the tails of its bands. Against 10 measured activation energies of H₂'s reaction with dangling bonds and of the H's loss, with zero-point terms, HSE06 was 0.35 eV off on average (16% of their size). That missed our marks, but beat predicting no change between like cases. The others' mean misses were: HISS 0.36 eV (17%), r²SCAN 0.39 eV (18%). At the Si and Ge of a channel, its barriers counted from H₂ in the gas were on average 0.33 eV too low (21%), and its energies to free an H atom 0.48 eV too high (18%). Some of the measured barriers count from H₂ dissolved in the oxide, which could move that first error by 0.1 eV (6%) either way. Those are all in Si, SiGe, SiC or SiO₂, and no other material's, passivant's or step's energy was checked. r²SCAN's anharmonic X–H stretches were on average 2.6% from 12 measured ones, some of them on free surfaces. That failed our check, as it did no better between like cases than predicting no change. Against 10 measured levels of dangling bonds at Si and SiC under SiO₂, HSE06 was 0.58 eV off on average (28% of the gap). That failed our check, as it did no better between like cases than predicting no change. On Si its +1/0 levels were on average 0.31 eV too low (28%), and its 0/−1 levels 0.13 eV too high (12%). On SiC those of a C adatom over a second-layer C, which may not be the measured centre, were 2.01 eV too high (62%). On the hollow site, which was tried afterwards, its +1/0 level was 0.43 eV too low (13%), and its 0/−1 level 0.92 eV too high (28%). Against 46 measured levels of main-group defects in bulk crystals, placed in the middle of such stacks' channels, HSE06 gave a value for 43, and was 0.13 eV off on average (7% of the gap). That missed our marks, but beat predicting no change between like cases. Against 24 measured levels of transition metals placed likewise, HSE06 was 0.18 eV off on average (13% of the gap). That passed our check. Against 9 measured levels in insulators, which are less surely assigned, HSE06 gave a value for 7, and was 0.54 eV off on average (8% of the insulator's calculated gap), mostly too low. That missed our marks, but beat predicting no change between like cases. Against 36 measured valence offsets at insulators, HSE06 was 0.73 eV off on average (36% of their size), mostly too low. That missed our marks, but beat predicting no change between like cases. HSE06's isotropic hyperfine couplings were a median of 22% from 9 measured ones. That missed our marks, but beat predicting no change between like cases. For Al₂O₃ on GaN(0001), the HSE06 barrier for holes from GaN into amorphous Al₂O₃, at its (0001) face, is 0.65 eV (60%) under the median of 5 laboratories' measurements, which span 1.4 eV. For Al₂O₃ on GaN(0001), the HSE06 barrier for holes from GaN into amorphous Al₂O₃, at its (000-1) face, is 0.56 eV (28%) under one laboratory's measurement. For Al₂O₃ on GaN(0001), the HSE06 barrier for electrons from GaN into amorphous Al₂O₃, at its (0001) face, is 0.40 eV (18%) under one laboratory's measurement. On Al₂O₃ on GaN(0001): The disorder of so small a cell leaves a built-in field of about 0.9 V/nm in the film, in HSE06, which shifts its levels with depth. The Al₂O₃ has partly ordered, following the crystal, with its O in five planes, so it is no true glass, though its band edges are taken as the glass's."}, {"for": ["25%: a dangling bond on N, backed by three Al, with Al₀.₂₅Ga₀.₇₅N"], "about": "Plane-wave PAW DFT, with waves that fade out about a cutoff of 510 eV and end at 561, the one k-point (¼, ¼, ¼) and 0.01 eV of Gaussian smearing. The meta-GGA r²SCAN and the screened hybrid HSE06 each relaxed all the atoms, at a fixed lattice. The learned potential PET-MAD proposed the forms. Each defect is in its lowest held charge, and a group such as OH is whole unless a note says otherwise. A layer's band edges are calculated apart, in the same functional on a k-mesh, and lined up by the potential at its inner atoms. They are the bulk material's, and lack a thin layer's confinement, though a monolayer's are those of the lone sheet. A crystal's have r²SCAN's shift from spin–orbit coupling, which nothing else has, and a glass's lie in the tails of its bands. Against 10 measured activation energies of H₂'s reaction with dangling bonds and of the H's loss, with zero-point terms, HSE06 was 0.35 eV off on average (16% of their size). That missed our marks, but beat predicting no change between like cases. The others' mean misses were: HISS 0.36 eV (17%), r²SCAN 0.39 eV (18%). At the Si and Ge of a channel, its barriers counted from H₂ in the gas were on average 0.33 eV too low (21%), and its energies to free an H atom 0.48 eV too high (18%). Some of the measured barriers count from H₂ dissolved in the oxide, which could move that first error by 0.1 eV (6%) either way. Those are all in Si, SiGe, SiC or SiO₂, and no other material's, passivant's or step's energy was checked. r²SCAN's anharmonic X–H stretches were on average 2.6% from 12 measured ones, some of them on free surfaces. That failed our check, as it did no better between like cases than predicting no change. Against 10 measured levels of dangling bonds at Si and SiC under SiO₂, HSE06 was 0.58 eV off on average (28% of the gap). That failed our check, as it did no better between like cases than predicting no change. On Si its +1/0 levels were on average 0.31 eV too low (28%), and its 0/−1 levels 0.13 eV too high (12%). On SiC those of a C adatom over a second-layer C, which may not be the measured centre, were 2.01 eV too high (62%). On the hollow site, which was tried afterwards, its +1/0 level was 0.43 eV too low (13%), and its 0/−1 level 0.92 eV too high (28%). Against 46 measured levels of main-group defects in bulk crystals, placed in the middle of such stacks' channels, HSE06 gave a value for 43, and was 0.13 eV off on average (7% of the gap). That missed our marks, but beat predicting no change between like cases. Against 24 measured levels of transition metals placed likewise, HSE06 was 0.18 eV off on average (13% of the gap). That passed our check. Against 9 measured levels in insulators, which are less surely assigned, HSE06 gave a value for 7, and was 0.54 eV off on average (8% of the insulator's calculated gap), mostly too low. That missed our marks, but beat predicting no change between like cases. Against 36 measured valence offsets at insulators, HSE06 was 0.73 eV off on average (36% of their size), mostly too low. That missed our marks, but beat predicting no change between like cases. HSE06's isotropic hyperfine couplings were a median of 22% from 9 measured ones. That missed our marks, but beat predicting no change between like cases. For Al₂O₃ on Al₀.₂₅Ga₀.₇₅N(0001), the HSE06 barrier for holes from Al₀.₂₅Ga₀.₇₅N into amorphous Al₂O₃, at its (0001) face, is 0.77 eV (77%) under the median of 2 laboratories' measurements. For Al₂O₃ on Al₀.₂₅Ga₀.₇₅N(0001), the HSE06 barrier for electrons from Al₀.₂₅Ga₀.₇₅N into amorphous Al₂O₃, at its (0001) face, is 0.64 eV (30%) under one laboratory's measurement. On Al₂O₃ on Al₀.₂₅Ga₀.₇₅N(0001): The disorder of so small a cell leaves a built-in field of about 0.6 V/nm in the film, in HSE06, which shifts its levels with depth. The Al₂O₃ has partly ordered, following the crystal, with its O in five planes, so it is no true glass, though its band edges are taken as the glass's."}], "members": [{"member": "0%: a dangling bond on N, backed by three Ga, with GaN", "note": "At mid-gap HSE06 has the charge −1 when bare, and −1 with the passivant. The stack was built round an H atom at this site, so a larger passivant may have less room than one that was there as the insulator grew. In HSE06's charge −1 the passivant has left the defect's own atoms, and bonds to Al179 and Al259. In HSE06's charge −2 the passivant has left the defect's own atoms, and bonds to Al179 and Al259. With the passivant: In HSE06's charge −1 and −2 every held start rebonded, so that the defect left the site at which it was made, or spread into the glass. A level to a charge that stayed includes that rearrangement, which needn't be undone when the carrier returns.", "HSE06": 2.52, "HISS": 2.67, "r²SCAN": 2.86}, {"member": "25%: a dangling bond on N, backed by three Al, with Al₀.₂₅Ga₀.₇₅N", "note": "At mid-gap HSE06 has the charge −1 when bare, and −1 with the passivant. The stack was built round an H atom at this site, so a larger passivant may have less room than one that was there as the insulator grew. In HSE06's charge −1 the passivant has left the defect's own atoms, and bonds to Al24, Al179 and Al259. In HSE06's charge −2 the passivant has left the defect's own atoms, and bonds to Al24, Al179 and Al259. With the passivant: In HSE06's charge −1 and −2 every held start rebonded, so that the defect left the site at which it was made, or spread into the glass. A level to a charge that stayed includes that rearrangement, which needn't be undone when the carrier returns.", "HSE06": 2.35, "HISS": 2.54, "r²SCAN": 2.69}], "agreement": {"margin": 0.05, "all methods": {"on_each_member's_sign": {"agree": 2, "disagree": 0}, "on_each_pair's_order": {"agree": 1, "disagree": 0}}, "HISS against HSE06": {"on_each_member's_sign": {"agree": 2, "disagree": 0}, "on_each_pair's_order": {"agree": 1, "disagree": 0}, "mean_difference": 0.17, "mean_absolute_difference_as_percent_of_the_mean_size": 7.0, "mean_absolute_difference_in_changes_between_members_as_percent_of_their_mean_size": 23.5}, "r²SCAN against HSE06": {"on_each_member's_sign": {"agree": 2, "disagree": 0}, "on_each_pair's_order": {"agree": 1, "disagree": 0}, "mean_difference": 0.34, "mean_absolute_difference_as_percent_of_the_mean_size": 14.0, "mean_absolute_difference_in_changes_between_members_as_percent_of_their_mean_size": 0.0}}}, {"quantity": "the energy that passivation takes up, in eV, with atoms exchanged with their elements and the Fermi level at mid-gap in the material that each member names", "methods_and_checks": [{"for": ["0%: a dangling bond on N, backed by three Ga, with GaN"], "about": "Plane-wave PAW DFT, with waves that fade out about a cutoff of 510 eV and end at 561, the one k-point (¼, ¼, ¼) and 0.01 eV of Gaussian smearing. The meta-GGA r²SCAN and the screened hybrid HSE06 each relaxed all the atoms, at a fixed lattice. The learned potential PET-MAD proposed the forms. Each defect is in its lowest held charge, and a group such as OH is whole unless a note says otherwise. A layer's band edges are calculated apart, in the same functional on a k-mesh, and lined up by the potential at its inner atoms. They are the bulk material's, and lack a thin layer's confinement, though a monolayer's are those of the lone sheet. A crystal's have r²SCAN's shift from spin–orbit coupling, which nothing else has, and a glass's lie in the tails of its bands. Against 10 measured activation energies of H₂'s reaction with dangling bonds and of the H's loss, with zero-point terms, HSE06 was 0.35 eV off on average (16% of their size). That missed our marks, but beat predicting no change between like cases. The others' mean misses were: HISS 0.36 eV (17%), r²SCAN 0.39 eV (18%). At the Si and Ge of a channel, its barriers counted from H₂ in the gas were on average 0.33 eV too low (21%), and its energies to free an H atom 0.48 eV too high (18%). Some of the measured barriers count from H₂ dissolved in the oxide, which could move that first error by 0.1 eV (6%) either way. Those are all in Si, SiGe, SiC or SiO₂, and no other material's, passivant's or step's energy was checked. r²SCAN's anharmonic X–H stretches were on average 2.6% from 12 measured ones, some of them on free surfaces. That failed our check, as it did no better between like cases than predicting no change. Against 10 measured levels of dangling bonds at Si and SiC under SiO₂, HSE06 was 0.58 eV off on average (28% of the gap). That failed our check, as it did no better between like cases than predicting no change. On Si its +1/0 levels were on average 0.31 eV too low (28%), and its 0/−1 levels 0.13 eV too high (12%). On SiC those of a C adatom over a second-layer C, which may not be the measured centre, were 2.01 eV too high (62%). On the hollow site, which was tried afterwards, its +1/0 level was 0.43 eV too low (13%), and its 0/−1 level 0.92 eV too high (28%). Against 46 measured levels of main-group defects in bulk crystals, placed in the middle of such stacks' channels, HSE06 gave a value for 43, and was 0.13 eV off on average (7% of the gap). That missed our marks, but beat predicting no change between like cases. Against 24 measured levels of transition metals placed likewise, HSE06 was 0.18 eV off on average (13% of the gap). That passed our check. Against 9 measured levels in insulators, which are less surely assigned, HSE06 gave a value for 7, and was 0.54 eV off on average (8% of the insulator's calculated gap), mostly too low. That missed our marks, but beat predicting no change between like cases. Against 36 measured valence offsets at insulators, HSE06 was 0.73 eV off on average (36% of their size), mostly too low. That missed our marks, but beat predicting no change between like cases. HSE06's isotropic hyperfine couplings were a median of 22% from 9 measured ones. That missed our marks, but beat predicting no change between like cases. For Al₂O₃ on GaN(0001), the HSE06 barrier for holes from GaN into amorphous Al₂O₃, at its (0001) face, is 0.65 eV (60%) under the median of 5 laboratories' measurements, which span 1.4 eV. For Al₂O₃ on GaN(0001), the HSE06 barrier for holes from GaN into amorphous Al₂O₃, at its (000-1) face, is 0.56 eV (28%) under one laboratory's measurement. For Al₂O₃ on GaN(0001), the HSE06 barrier for electrons from GaN into amorphous Al₂O₃, at its (0001) face, is 0.40 eV (18%) under one laboratory's measurement. On Al₂O₃ on GaN(0001): The disorder of so small a cell leaves a built-in field of about 0.9 V/nm in the film, in HSE06, which shifts its levels with depth. The Al₂O₃ has partly ordered, following the crystal, with its O in five planes, so it is no true glass, though its band edges are taken as the glass's."}, {"for": ["25%: a dangling bond on N, backed by three Al, with Al₀.₂₅Ga₀.₇₅N"], "about": "Plane-wave PAW DFT, with waves that fade out about a cutoff of 510 eV and end at 561, the one k-point (¼, ¼, ¼) and 0.01 eV of Gaussian smearing. The meta-GGA r²SCAN and the screened hybrid HSE06 each relaxed all the atoms, at a fixed lattice. The learned potential PET-MAD proposed the forms. Each defect is in its lowest held charge, and a group such as OH is whole unless a note says otherwise. A layer's band edges are calculated apart, in the same functional on a k-mesh, and lined up by the potential at its inner atoms. They are the bulk material's, and lack a thin layer's confinement, though a monolayer's are those of the lone sheet. A crystal's have r²SCAN's shift from spin–orbit coupling, which nothing else has, and a glass's lie in the tails of its bands. Against 10 measured activation energies of H₂'s reaction with dangling bonds and of the H's loss, with zero-point terms, HSE06 was 0.35 eV off on average (16% of their size). That missed our marks, but beat predicting no change between like cases. The others' mean misses were: HISS 0.36 eV (17%), r²SCAN 0.39 eV (18%). At the Si and Ge of a channel, its barriers counted from H₂ in the gas were on average 0.33 eV too low (21%), and its energies to free an H atom 0.48 eV too high (18%). Some of the measured barriers count from H₂ dissolved in the oxide, which could move that first error by 0.1 eV (6%) either way. Those are all in Si, SiGe, SiC or SiO₂, and no other material's, passivant's or step's energy was checked. r²SCAN's anharmonic X–H stretches were on average 2.6% from 12 measured ones, some of them on free surfaces. That failed our check, as it did no better between like cases than predicting no change. Against 10 measured levels of dangling bonds at Si and SiC under SiO₂, HSE06 was 0.58 eV off on average (28% of the gap). That failed our check, as it did no better between like cases than predicting no change. On Si its +1/0 levels were on average 0.31 eV too low (28%), and its 0/−1 levels 0.13 eV too high (12%). On SiC those of a C adatom over a second-layer C, which may not be the measured centre, were 2.01 eV too high (62%). On the hollow site, which was tried afterwards, its +1/0 level was 0.43 eV too low (13%), and its 0/−1 level 0.92 eV too high (28%). Against 46 measured levels of main-group defects in bulk crystals, placed in the middle of such stacks' channels, HSE06 gave a value for 43, and was 0.13 eV off on average (7% of the gap). That missed our marks, but beat predicting no change between like cases. Against 24 measured levels of transition metals placed likewise, HSE06 was 0.18 eV off on average (13% of the gap). That passed our check. Against 9 measured levels in insulators, which are less surely assigned, HSE06 gave a value for 7, and was 0.54 eV off on average (8% of the insulator's calculated gap), mostly too low. That missed our marks, but beat predicting no change between like cases. Against 36 measured valence offsets at insulators, HSE06 was 0.73 eV off on average (36% of their size), mostly too low. That missed our marks, but beat predicting no change between like cases. HSE06's isotropic hyperfine couplings were a median of 22% from 9 measured ones. That missed our marks, but beat predicting no change between like cases. For Al₂O₃ on Al₀.₂₅Ga₀.₇₅N(0001), the HSE06 barrier for holes from Al₀.₂₅Ga₀.₇₅N into amorphous Al₂O₃, at its (0001) face, is 0.77 eV (77%) under the median of 2 laboratories' measurements. For Al₂O₃ on Al₀.₂₅Ga₀.₇₅N(0001), the HSE06 barrier for electrons from Al₀.₂₅Ga₀.₇₅N into amorphous Al₂O₃, at its (0001) face, is 0.64 eV (30%) under one laboratory's measurement. On Al₂O₃ on Al₀.₂₅Ga₀.₇₅N(0001): The disorder of so small a cell leaves a built-in field of about 0.6 V/nm in the film, in HSE06, which shifts its levels with depth. The Al₂O₃ has partly ordered, following the crystal, with its O in five planes, so it is no true glass, though its band edges are taken as the glass's."}], "members": [{"member": "0%: a dangling bond on N, backed by three Ga, with GaN", "note": "At mid-gap HSE06 has the charge −1 when bare, and −1 with the passivant. The stack was built round an H atom at this site, so a larger passivant may have less room than one that was there as the insulator grew. In HSE06's charge −1 the passivant has left the defect's own atoms, and bonds to Al179 and Al259. In HSE06's charge −2 the passivant has left the defect's own atoms, and bonds to Al179 and Al259. With the passivant: In HSE06's charge −1 and −2 every held start rebonded, so that the defect left the site at which it was made, or spread into the glass. A level to a charge that stayed includes that rearrangement, which needn't be undone when the carrier returns.", "HSE06": -1.74, "HISS": -2.02, "r²SCAN": -2.01}, {"member": "25%: a dangling bond on N, backed by three Al, with Al₀.₂₅Ga₀.₇₅N", "note": "At mid-gap HSE06 has the charge −1 when bare, and −1 with the passivant. The stack was built round an H atom at this site, so a larger passivant may have less room than one that was there as the insulator grew. In HSE06's charge −1 the passivant has left the defect's own atoms, and bonds to Al24, Al179 and Al259. In HSE06's charge −2 the passivant has left the defect's own atoms, and bonds to Al24, Al179 and Al259. With the passivant: In HSE06's charge −1 and −2 every held start rebonded, so that the defect left the site at which it was made, or spread into the glass. A level to a charge that stayed includes that rearrangement, which needn't be undone when the carrier returns.", "HSE06": -1.57, "HISS": -1.89, "r²SCAN": -1.84}], "agreement": {"margin": 0.05, "all methods": {"on_each_member's_sign": {"agree": 2, "disagree": 0}, "on_each_pair's_order": {"agree": 1, "disagree": 0}}, "HISS against HSE06": {"on_each_member's_sign": {"agree": 2, "disagree": 0}, "on_each_pair's_order": {"agree": 1, "disagree": 0}, "mean_difference": -0.3, "mean_absolute_difference_as_percent_of_the_mean_size": 18.1, "mean_absolute_difference_in_changes_between_members_as_percent_of_their_mean_size": 23.5}, "r²SCAN against HSE06": {"on_each_member's_sign": {"agree": 2, "disagree": 0}, "on_each_pair's_order": {"agree": 1, "disagree": 0}, "mean_difference": -0.27, "mean_absolute_difference_as_percent_of_the_mean_size": 16.3, "mean_absolute_difference_in_changes_between_members_as_percent_of_their_mean_size": 0.0}}}, {"quantity": "the level 0/−1 with the passivant, in eV over the valence edge of the material that each member names", "methods_and_checks": [{"for": ["0%: a dangling bond on N, backed by three Ga, with GaN"], "about": "Plane-wave PAW DFT, with waves that fade out about a cutoff of 510 eV and end at 561, the one k-point (¼, ¼, ¼) and 0.01 eV of Gaussian smearing. The meta-GGA r²SCAN and the screened hybrid HSE06 each relaxed all the atoms, at a fixed lattice. The learned potential PET-MAD proposed the forms. Each defect is in its lowest held charge, and a group such as OH is whole unless a note says otherwise. A layer's band edges are calculated apart, in the same functional on a k-mesh, and lined up by the potential at its inner atoms. They are the bulk material's, and lack a thin layer's confinement, though a monolayer's are those of the lone sheet. A crystal's have r²SCAN's shift from spin–orbit coupling, which nothing else has, and a glass's lie in the tails of its bands. Against 10 measured activation energies of H₂'s reaction with dangling bonds and of the H's loss, with zero-point terms, HSE06 was 0.35 eV off on average (16% of their size). That missed our marks, but beat predicting no change between like cases. The others' mean misses were: HISS 0.36 eV (17%), r²SCAN 0.39 eV (18%). At the Si and Ge of a channel, its barriers counted from H₂ in the gas were on average 0.33 eV too low (21%), and its energies to free an H atom 0.48 eV too high (18%). Some of the measured barriers count from H₂ dissolved in the oxide, which could move that first error by 0.1 eV (6%) either way. Those are all in Si, SiGe, SiC or SiO₂, and no other material's, passivant's or step's energy was checked. r²SCAN's anharmonic X–H stretches were on average 2.6% from 12 measured ones, some of them on free surfaces. That failed our check, as it did no better between like cases than predicting no change. Against 10 measured levels of dangling bonds at Si and SiC under SiO₂, HSE06 was 0.58 eV off on average (28% of the gap). That failed our check, as it did no better between like cases than predicting no change. On Si its +1/0 levels were on average 0.31 eV too low (28%), and its 0/−1 levels 0.13 eV too high (12%). On SiC those of a C adatom over a second-layer C, which may not be the measured centre, were 2.01 eV too high (62%). On the hollow site, which was tried afterwards, its +1/0 level was 0.43 eV too low (13%), and its 0/−1 level 0.92 eV too high (28%). Against 46 measured levels of main-group defects in bulk crystals, placed in the middle of such stacks' channels, HSE06 gave a value for 43, and was 0.13 eV off on average (7% of the gap). That missed our marks, but beat predicting no change between like cases. Against 24 measured levels of transition metals placed likewise, HSE06 was 0.18 eV off on average (13% of the gap). That passed our check. Against 9 measured levels in insulators, which are less surely assigned, HSE06 gave a value for 7, and was 0.54 eV off on average (8% of the insulator's calculated gap), mostly too low. That missed our marks, but beat predicting no change between like cases. Against 36 measured valence offsets at insulators, HSE06 was 0.73 eV off on average (36% of their size), mostly too low. That missed our marks, but beat predicting no change between like cases. HSE06's isotropic hyperfine couplings were a median of 22% from 9 measured ones. That missed our marks, but beat predicting no change between like cases. For Al₂O₃ on GaN(0001), the HSE06 barrier for holes from GaN into amorphous Al₂O₃, at its (0001) face, is 0.65 eV (60%) under the median of 5 laboratories' measurements, which span 1.4 eV. For Al₂O₃ on GaN(0001), the HSE06 barrier for holes from GaN into amorphous Al₂O₃, at its (000-1) face, is 0.56 eV (28%) under one laboratory's measurement. For Al₂O₃ on GaN(0001), the HSE06 barrier for electrons from GaN into amorphous Al₂O₃, at its (0001) face, is 0.40 eV (18%) under one laboratory's measurement. On Al₂O₃ on GaN(0001): The disorder of so small a cell leaves a built-in field of about 0.9 V/nm in the film, in HSE06, which shifts its levels with depth. The Al₂O₃ has partly ordered, following the crystal, with its O in five planes, so it is no true glass, though its band edges are taken as the glass's."}, {"for": ["25%: a dangling bond on N, backed by three Al, with Al₀.₂₅Ga₀.₇₅N"], "about": "Plane-wave PAW DFT, with waves that fade out about a cutoff of 510 eV and end at 561, the one k-point (¼, ¼, ¼) and 0.01 eV of Gaussian smearing. The meta-GGA r²SCAN and the screened hybrid HSE06 each relaxed all the atoms, at a fixed lattice. The learned potential PET-MAD proposed the forms. Each defect is in its lowest held charge, and a group such as OH is whole unless a note says otherwise. A layer's band edges are calculated apart, in the same functional on a k-mesh, and lined up by the potential at its inner atoms. They are the bulk material's, and lack a thin layer's confinement, though a monolayer's are those of the lone sheet. A crystal's have r²SCAN's shift from spin–orbit coupling, which nothing else has, and a glass's lie in the tails of its bands. Against 10 measured activation energies of H₂'s reaction with dangling bonds and of the H's loss, with zero-point terms, HSE06 was 0.35 eV off on average (16% of their size). That missed our marks, but beat predicting no change between like cases. The others' mean misses were: HISS 0.36 eV (17%), r²SCAN 0.39 eV (18%). At the Si and Ge of a channel, its barriers counted from H₂ in the gas were on average 0.33 eV too low (21%), and its energies to free an H atom 0.48 eV too high (18%). Some of the measured barriers count from H₂ dissolved in the oxide, which could move that first error by 0.1 eV (6%) either way. Those are all in Si, SiGe, SiC or SiO₂, and no other material's, passivant's or step's energy was checked. r²SCAN's anharmonic X–H stretches were on average 2.6% from 12 measured ones, some of them on free surfaces. That failed our check, as it did no better between like cases than predicting no change. Against 10 measured levels of dangling bonds at Si and SiC under SiO₂, HSE06 was 0.58 eV off on average (28% of the gap). That failed our check, as it did no better between like cases than predicting no change. On Si its +1/0 levels were on average 0.31 eV too low (28%), and its 0/−1 levels 0.13 eV too high (12%). On SiC those of a C adatom over a second-layer C, which may not be the measured centre, were 2.01 eV too high (62%). On the hollow site, which was tried afterwards, its +1/0 level was 0.43 eV too low (13%), and its 0/−1 level 0.92 eV too high (28%). Against 46 measured levels of main-group defects in bulk crystals, placed in the middle of such stacks' channels, HSE06 gave a value for 43, and was 0.13 eV off on average (7% of the gap). That missed our marks, but beat predicting no change between like cases. Against 24 measured levels of transition metals placed likewise, HSE06 was 0.18 eV off on average (13% of the gap). That passed our check. Against 9 measured levels in insulators, which are less surely assigned, HSE06 gave a value for 7, and was 0.54 eV off on average (8% of the insulator's calculated gap), mostly too low. That missed our marks, but beat predicting no change between like cases. Against 36 measured valence offsets at insulators, HSE06 was 0.73 eV off on average (36% of their size), mostly too low. That missed our marks, but beat predicting no change between like cases. HSE06's isotropic hyperfine couplings were a median of 22% from 9 measured ones. That missed our marks, but beat predicting no change between like cases. For Al₂O₃ on Al₀.₂₅Ga₀.₇₅N(0001), the HSE06 barrier for holes from Al₀.₂₅Ga₀.₇₅N into amorphous Al₂O₃, at its (0001) face, is 0.77 eV (77%) under the median of 2 laboratories' measurements. For Al₂O₃ on Al₀.₂₅Ga₀.₇₅N(0001), the HSE06 barrier for electrons from Al₀.₂₅Ga₀.₇₅N into amorphous Al₂O₃, at its (0001) face, is 0.64 eV (30%) under one laboratory's measurement. On Al₂O₃ on Al₀.₂₅Ga₀.₇₅N(0001): The disorder of so small a cell leaves a built-in field of about 0.6 V/nm in the film, in HSE06, which shifts its levels with depth. The Al₂O₃ has partly ordered, following the crystal, with its O in five planes, so it is no true glass, though its band edges are taken as the glass's."}], "members": [{"member": "0%: a dangling bond on N, backed by three Ga, with GaN", "note": "The stack was built round an H atom at this site, so a larger passivant may have less room than one that was there as the insulator grew. In HSE06's charge −1 the passivant has left the defect's own atoms, and bonds to Al179 and Al259. In HSE06's charge −2 the passivant has left the defect's own atoms, and bonds to Al179 and Al259. With the passivant: In HSE06's charge −1 and −2 every held start rebonded, so that the defect left the site at which it was made, or spread into the glass. A level to a charge that stayed includes that rearrangement, which needn't be undone when the carrier returns.", "HSE06": 1.29, "HISS": 1.52, "TASK": 0.45, "r²SCAN": 0.53}, {"member": "25%: a dangling bond on N, backed by three Al, with Al₀.₂₅Ga₀.₇₅N", "note": "The stack was built round an H atom at this site, so a larger passivant may have less room than one that was there as the insulator grew. In HSE06's charge −1 the passivant has left the defect's own atoms, and bonds to Al24, Al179 and Al259. In HSE06's charge −2 the passivant has left the defect's own atoms, and bonds to Al24, Al179 and Al259. With the passivant: In HSE06's charge −1 and −2 every held start rebonded, so that the defect left the site at which it was made, or spread into the glass. A level to a charge that stayed includes that rearrangement, which needn't be undone when the carrier returns.", "HSE06": 1.45, "HISS": 1.67, "TASK": 0.66, "r²SCAN": 0.71}], "agreement": {"margin": 0.05, "HISS against HSE06": {"on_each_member's_sign": {"agree": 2, "disagree": 0}, "on_each_pair's_order": {"agree": 1, "disagree": 0}, "mean_difference": 0.225, "mean_absolute_difference_as_percent_of_the_mean_size": 16.4, "mean_absolute_difference_in_changes_between_members_as_percent_of_their_mean_size": 6.3}, "TASK against HSE06": {"on_each_member's_sign": {"agree": 2, "disagree": 0}, "on_each_pair's_order": {"agree": 1, "disagree": 0}, "mean_difference": -0.815, "mean_absolute_difference_as_percent_of_the_mean_size": 59.5, "mean_absolute_difference_in_changes_between_members_as_percent_of_their_mean_size": 31.3}, "r²SCAN against HSE06": {"on_each_member's_sign": {"agree": 2, "disagree": 0}, "on_each_pair's_order": {"agree": 1, "disagree": 0}, "mean_difference": -0.75, "mean_absolute_difference_as_percent_of_the_mean_size": 54.7, "mean_absolute_difference_in_changes_between_members_as_percent_of_their_mean_size": 12.5}}}, {"quantity": "the level −1/−2 with the passivant, in eV over the valence edge of the material that each member names", "methods_and_checks": [{"for": ["0%: a dangling bond on N, backed by three Ga, with GaN"], "about": "Plane-wave PAW DFT, with waves that fade out about a cutoff of 510 eV and end at 561, the one k-point (¼, ¼, ¼) and 0.01 eV of Gaussian smearing. The meta-GGA r²SCAN and the screened hybrid HSE06 each relaxed all the atoms, at a fixed lattice. The learned potential PET-MAD proposed the forms. Each defect is in its lowest held charge, and a group such as OH is whole unless a note says otherwise. A layer's band edges are calculated apart, in the same functional on a k-mesh, and lined up by the potential at its inner atoms. They are the bulk material's, and lack a thin layer's confinement, though a monolayer's are those of the lone sheet. A crystal's have r²SCAN's shift from spin–orbit coupling, which nothing else has, and a glass's lie in the tails of its bands. Against 10 measured activation energies of H₂'s reaction with dangling bonds and of the H's loss, with zero-point terms, HSE06 was 0.35 eV off on average (16% of their size). That missed our marks, but beat predicting no change between like cases. The others' mean misses were: HISS 0.36 eV (17%), r²SCAN 0.39 eV (18%). At the Si and Ge of a channel, its barriers counted from H₂ in the gas were on average 0.33 eV too low (21%), and its energies to free an H atom 0.48 eV too high (18%). Some of the measured barriers count from H₂ dissolved in the oxide, which could move that first error by 0.1 eV (6%) either way. Those are all in Si, SiGe, SiC or SiO₂, and no other material's, passivant's or step's energy was checked. r²SCAN's anharmonic X–H stretches were on average 2.6% from 12 measured ones, some of them on free surfaces. That failed our check, as it did no better between like cases than predicting no change. Against 10 measured levels of dangling bonds at Si and SiC under SiO₂, HSE06 was 0.58 eV off on average (28% of the gap). That failed our check, as it did no better between like cases than predicting no change. On Si its +1/0 levels were on average 0.31 eV too low (28%), and its 0/−1 levels 0.13 eV too high (12%). On SiC those of a C adatom over a second-layer C, which may not be the measured centre, were 2.01 eV too high (62%). On the hollow site, which was tried afterwards, its +1/0 level was 0.43 eV too low (13%), and its 0/−1 level 0.92 eV too high (28%). Against 46 measured levels of main-group defects in bulk crystals, placed in the middle of such stacks' channels, HSE06 gave a value for 43, and was 0.13 eV off on average (7% of the gap). That missed our marks, but beat predicting no change between like cases. Against 24 measured levels of transition metals placed likewise, HSE06 was 0.18 eV off on average (13% of the gap). That passed our check. Against 9 measured levels in insulators, which are less surely assigned, HSE06 gave a value for 7, and was 0.54 eV off on average (8% of the insulator's calculated gap), mostly too low. That missed our marks, but beat predicting no change between like cases. Against 36 measured valence offsets at insulators, HSE06 was 0.73 eV off on average (36% of their size), mostly too low. That missed our marks, but beat predicting no change between like cases. HSE06's isotropic hyperfine couplings were a median of 22% from 9 measured ones. That missed our marks, but beat predicting no change between like cases. For Al₂O₃ on GaN(0001), the HSE06 barrier for holes from GaN into amorphous Al₂O₃, at its (0001) face, is 0.65 eV (60%) under the median of 5 laboratories' measurements, which span 1.4 eV. For Al₂O₃ on GaN(0001), the HSE06 barrier for holes from GaN into amorphous Al₂O₃, at its (000-1) face, is 0.56 eV (28%) under one laboratory's measurement. For Al₂O₃ on GaN(0001), the HSE06 barrier for electrons from GaN into amorphous Al₂O₃, at its (0001) face, is 0.40 eV (18%) under one laboratory's measurement. On Al₂O₃ on GaN(0001): The disorder of so small a cell leaves a built-in field of about 0.9 V/nm in the film, in HSE06, which shifts its levels with depth. The Al₂O₃ has partly ordered, following the crystal, with its O in five planes, so it is no true glass, though its band edges are taken as the glass's."}, {"for": ["25%: a dangling bond on N, backed by three Al, with Al₀.₂₅Ga₀.₇₅N"], "about": "Plane-wave PAW DFT, with waves that fade out about a cutoff of 510 eV and end at 561, the one k-point (¼, ¼, ¼) and 0.01 eV of Gaussian smearing. The meta-GGA r²SCAN and the screened hybrid HSE06 each relaxed all the atoms, at a fixed lattice. The learned potential PET-MAD proposed the forms. Each defect is in its lowest held charge, and a group such as OH is whole unless a note says otherwise. A layer's band edges are calculated apart, in the same functional on a k-mesh, and lined up by the potential at its inner atoms. They are the bulk material's, and lack a thin layer's confinement, though a monolayer's are those of the lone sheet. A crystal's have r²SCAN's shift from spin–orbit coupling, which nothing else has, and a glass's lie in the tails of its bands. Against 10 measured activation energies of H₂'s reaction with dangling bonds and of the H's loss, with zero-point terms, HSE06 was 0.35 eV off on average (16% of their size). That missed our marks, but beat predicting no change between like cases. The others' mean misses were: HISS 0.36 eV (17%), r²SCAN 0.39 eV (18%). At the Si and Ge of a channel, its barriers counted from H₂ in the gas were on average 0.33 eV too low (21%), and its energies to free an H atom 0.48 eV too high (18%). Some of the measured barriers count from H₂ dissolved in the oxide, which could move that first error by 0.1 eV (6%) either way. Those are all in Si, SiGe, SiC or SiO₂, and no other material's, passivant's or step's energy was checked. r²SCAN's anharmonic X–H stretches were on average 2.6% from 12 measured ones, some of them on free surfaces. That failed our check, as it did no better between like cases than predicting no change. Against 10 measured levels of dangling bonds at Si and SiC under SiO₂, HSE06 was 0.58 eV off on average (28% of the gap). That failed our check, as it did no better between like cases than predicting no change. On Si its +1/0 levels were on average 0.31 eV too low (28%), and its 0/−1 levels 0.13 eV too high (12%). On SiC those of a C adatom over a second-layer C, which may not be the measured centre, were 2.01 eV too high (62%). On the hollow site, which was tried afterwards, its +1/0 level was 0.43 eV too low (13%), and its 0/−1 level 0.92 eV too high (28%). Against 46 measured levels of main-group defects in bulk crystals, placed in the middle of such stacks' channels, HSE06 gave a value for 43, and was 0.13 eV off on average (7% of the gap). That missed our marks, but beat predicting no change between like cases. Against 24 measured levels of transition metals placed likewise, HSE06 was 0.18 eV off on average (13% of the gap). That passed our check. Against 9 measured levels in insulators, which are less surely assigned, HSE06 gave a value for 7, and was 0.54 eV off on average (8% of the insulator's calculated gap), mostly too low. That missed our marks, but beat predicting no change between like cases. Against 36 measured valence offsets at insulators, HSE06 was 0.73 eV off on average (36% of their size), mostly too low. That missed our marks, but beat predicting no change between like cases. HSE06's isotropic hyperfine couplings were a median of 22% from 9 measured ones. That missed our marks, but beat predicting no change between like cases. For Al₂O₃ on Al₀.₂₅Ga₀.₇₅N(0001), the HSE06 barrier for holes from Al₀.₂₅Ga₀.₇₅N into amorphous Al₂O₃, at its (0001) face, is 0.77 eV (77%) under the median of 2 laboratories' measurements. For Al₂O₃ on Al₀.₂₅Ga₀.₇₅N(0001), the HSE06 barrier for electrons from Al₀.₂₅Ga₀.₇₅N into amorphous Al₂O₃, at its (0001) face, is 0.64 eV (30%) under one laboratory's measurement. On Al₂O₃ on Al₀.₂₅Ga₀.₇₅N(0001): The disorder of so small a cell leaves a built-in field of about 0.6 V/nm in the film, in HSE06, which shifts its levels with depth. The Al₂O₃ has partly ordered, following the crystal, with its O in five planes, so it is no true glass, though its band edges are taken as the glass's."}], "members": [{"member": "0%: a dangling bond on N, backed by three Ga, with GaN", "note": "The stack was built round an H atom at this site, so a larger passivant may have less room than one that was there as the insulator grew. In HSE06's charge −1 the passivant has left the defect's own atoms, and bonds to Al179 and Al259. In HSE06's charge −2 the passivant has left the defect's own atoms, and bonds to Al179 and Al259. With the passivant: In HSE06's charge −1 and −2 every held start rebonded, so that the defect left the site at which it was made, or spread into the glass. A level to a charge that stayed includes that rearrangement, which needn't be undone when the carrier returns.", "HSE06": 2.01, "HISS": 2.49, "TASK": 1.49, "r²SCAN": 1.49}, {"member": "25%: a dangling bond on N, backed by three Al, with Al₀.₂₅Ga₀.₇₅N", "note": "The stack was built round an H atom at this site, so a larger passivant may have less room than one that was there as the insulator grew. In HSE06's charge −1 the passivant has left the defect's own atoms, and bonds to Al24, Al179 and Al259. In HSE06's charge −2 the passivant has left the defect's own atoms, and bonds to Al24, Al179 and Al259. With the passivant: In HSE06's charge −1 and −2 every held start rebonded, so that the defect left the site at which it was made, or spread into the glass. A level to a charge that stayed includes that rearrangement, which needn't be undone when the carrier returns.", "HSE06": 1.97, "HISS": 2.44, "TASK": 1.42, "r²SCAN": 1.48}], "agreement": {"margin": 0.05, "HISS against HSE06": {"on_each_member's_sign": {"agree": 2, "disagree": 0}, "on_each_pair's_order": {"agree": 0, "disagree": 0, "too_close_to_tell": 1}, "mean_difference": 0.475, "mean_absolute_difference_as_percent_of_the_mean_size": 23.9, "mean_absolute_difference_in_changes_between_members_as_percent_of_their_mean_size": null}, "TASK against HSE06": {"on_each_member's_sign": {"agree": 2, "disagree": 0}, "on_each_pair's_order": {"agree": 0, "disagree": 0, "too_close_to_tell": 1}, "mean_difference": -0.535, "mean_absolute_difference_as_percent_of_the_mean_size": 26.9, "mean_absolute_difference_in_changes_between_members_as_percent_of_their_mean_size": null}, "r²SCAN against HSE06": {"on_each_member's_sign": {"agree": 2, "disagree": 0}, "on_each_pair's_order": {"agree": 0, "disagree": 0, "too_close_to_tell": 1}, "mean_difference": -0.505, "mean_absolute_difference_as_percent_of_the_mean_size": 25.4, "mean_absolute_difference_in_changes_between_members_as_percent_of_their_mean_size": null}}}]}